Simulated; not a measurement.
{"material": "amorphous Zr₁O₁.₇₁N₀.₁₉ on Si", "family": "amorphous insulators on silicon, germanium and other cubic channels", "design": {"channel": "Si", "host": "Zr", "guest": null, "share": 0.5, "nitrogen": 0.1}, "what": "one periodic stack of amorphous Zr₁O₁.₇₁N₀.₁₉ and Si(001), with two interfaces", "formula": "Zr38N8O80Si88", "method": "A stack is periodic, with two abrupt interfaces on Si(001), and has no native oxide, interlayer, hydrogen or fixed charge. The insulator has just enough extra anions to take the electrons of the faces' cut bonds. The insulator was melted and quenched between the faces by the learned potential PET-MAD, with every mass set to 25 u, under restraints that keep the channel whole, its back bonds free of anions, the anions apart and the film unpolarised. Then r²SCAN relaxed it for up to about eight steps at one k-point, with the channel's inner planes held, and lined up the two sides by the potentials at their atoms. The insulator's edges are medians over 6 cells of the glass alone, which PET-MAD quenched and r²SCAN relaxed. They are from PBE0 with 1/ε∞ of exact exchange, in one snapshot of PET-MAD's zero-point and 300 K vibrations. The channel's edges are HSE06's at r²SCAN's lattice, with the valence edge raised as spin–orbit coupling raises r²SCAN's. The code is our DFT code, but for the channel's lattice and spin–orbit shift and the glass's ε∞, which are VASP's.", "check_against_measurements": {"summary": "This method failed its check, against internal photoemission from one group on 12 channels and photoemission from seven groups on silicon. Between channels, a change in the insulator's conduction edge over the channel's valence edge was 0.68 eV off (root mean square), where 0.5 was allowed and predicting no change gives 0.70. A change of insulator was 0.69 eV off for electrons, against 0.64, and 0.87 for holes, against 0.92. Without silica, both were about twice as far off as predicting no change. Against internal photoemission, the conduction edges of insulators other than silica lay 0.5 eV too low on silicon, on average, and 0.5 eV too high on germanium. Barriers for holes were 0.7 eV too high on average, and Al₂O₃'s and HfO₂'s on silicon 0.9 to 2.3 eV too high. Nine of the alloy channels weren't compared, SiGe among them. The channel's gap, which the barrier for electrons subtracts, is unchecked, as are the density, the permittivity and the bonds.", "properties": {}}, "caveats": ["The potential feels no long-range field, and it sets where the ions near the interface end up, and so the interface's dipole. Melting eight pairs again in r²SCAN moved their mean barriers by up to 0.7 eV, and the standard errors leave that out.", "A stack has a gap if r²SCAN gives it over 0.3 eV at its one k-point. The others are averaged in, and the mean is unsound if they are the majority.", "By our own rule, a cell is partly crystallised if its cations' strongest Bragg peak is over half a perfect crystal's. Glassy ones have 0.15 to 0.4 of it, and some lie between.", "The hybrid's gaps of these glasses can miss those of real films by about 2 eV either way. Silica's is 9.9 eV against a measured 8.9 (Afanas'ev and Stesmans, 2000)."], "why_null": "On silicon, melts by this potential put the conduction edges of Al₂O₃, AlN and ZrO₂ 0.9 to 1.7 eV below those from internal photoemission, so such melts' barriers are left null where the cations are mostly Al or mostly Zr.", "against_photoemission": "This very pair wasn't compared. In the check's ZrO₂ on Si, the insulator's conduction edge over the channel's valence edge is 0.57 eV below the median of 3 series of measurements (whose values span 1.0 eV), and the barrier for holes is 0.30 eV above the median of 3 series of measurements (whose values span 0.6 eV). Nitrogen moves the valence edge, and this design may miss by another amount.", "this_stack": {"electron_barrier_ev": null, "hole_barrier_ev": null, "r2scan_gap_at_one_k_point_ev": 0.669}, "mean_of_all_stacks": {"electron_barrier_ev": null, "hole_barrier_ev": null, "percent_with_a_gap": 90.0}, "partly_crystallised": false, "strongest_bragg_peak_of_the_cations": 0.233, "mean_atom_of_the_channel_faces": {"bonds_to_insulator_anions": 2.0, "bonds_to_insulator_cations": 0.0, "bonds_along_the_face": 0.0, "share_with_under_four_bonds": 0.062}, "largest_force_left_ev_angstrom": 0.081, "quench_ps": 13.8, "structure_from_learned_potential": {"lattice_angstrom": [[10.88, 0.0, 0.0], [0.0, 10.88, 0.0], [0.0, 0.0, 30.493]], "sites_fractional": [["Si", 0.9566, 0.9421, 0.453], ["Si", 0.2505, 0.2565, 0.4446], ["Si", 0.9871, 0.473, 0.4498], ["Si", 0.2736, 0.7786, 0.4423], ["Si", 0.4928, 0.9702, 0.452], ["Si", 0.7707, 0.27, 0.4447], ["Si", 0.5539, 0.5341, 0.4533], ["Si", 0.7512, 0.7433, 0.4367], ["Si", 0.1291, 0.3806, 0.4003], ["Si", 0.3871, 0.1259, 0.4068], ["Si", 0.1185, 0.8762, 0.4022], ["Si", 0.3875, 0.6233, 0.4069], ["Si", 0.6339, 0.3847, 0.4016], ["Si", 0.8756, 0.112, 0.4072], ["Si", 0.6232, 0.8755, 0.3988], ["Si", 0.8868, 0.6162, 0.4007], ["Si", 0.9998, 0.2452, 0.3594], ["Si", 0.2516, 0.0058, 0.3595], ["Si", 0.0033, 0.7487, 0.3564], ["Si", 0.2564, 0.5063, 0.3584], ["Si", 0.5037, 0.2532, 0.3592], ["Si", 0.7506, 0.0031, 0.3572], ["Si", 0.4983, 0.7475, 0.3567], ["Si", 0.7549, 0.5025, 0.3554], ["Si", 0.125, 0.125, 0.3122], ["Si", 0.375, 0.375, 0.3122], ["Si", 0.125, 0.625, 0.3122], ["Si", 0.375, 0.875, 0.3122], ["Si", 0.625, 0.125, 0.3122], ["Si", 0.875, 0.375, 0.3122], ["Si", 0.625, 0.625, 0.3122], ["Si", 0.875, 0.875, 0.3122], ["Si", 0.0, 0.0, 0.2676], ["Si", 0.25, 0.25, 0.2676], ["Si", 0.0, 0.5, 0.2676], ["Si", 0.25, 0.75, 0.2676], ["Si", 0.5, 0.0, 0.2676], ["Si", 0.75, 0.25, 0.2676], ["Si", 0.5, 0.5, 0.2676], ["Si", 0.75, 0.75, 0.2676], ["Si", 0.125, 0.375, 0.223], ["Si", 0.375, 0.125, 0.223], ["Si", 0.125, 0.875, 0.223], ["Si", 0.375, 0.625, 0.223], ["Si", 0.625, 0.375, 0.223], ["Si", 0.875, 0.125, 0.223], ["Si", 0.625, 0.875, 0.223], ["Si", 0.875, 0.625, 0.223], ["Si", 0.0, 0.25, 0.1784], ["Si", 0.25, 0.0, 0.1784], ["Si", 0.0, 0.75, 0.1784], ["Si", 0.25, 0.5, 0.1784], ["Si", 0.5, 0.25, 0.1784], ["Si", 0.75, 0.0, 0.1784], ["Si", 0.5, 0.75, 0.1784], ["Si", 0.75, 0.5, 0.1784], ["Si", 0.125, 0.125, 0.1338], ["Si", 0.375, 0.375, 0.1338], ["Si", 0.125, 0.625, 0.1338], ["Si", 0.375, 0.875, 0.1338], ["Si", 0.625, 0.125, 0.1338], ["Si", 0.875, 0.375, 0.1338], ["Si", 0.625, 0.625, 0.1338], ["Si", 0.875, 0.875, 0.1338], ["Si", 0.9959, 0.9997, 0.0882], ["Si", 0.2449, 0.2534, 0.0886], ["Si", 0.9994, 0.5017, 0.0863], ["Si", 0.2474, 0.7526, 0.0874], ["Si", 0.4957, 0.0015, 0.089], ["Si", 0.7498, 0.2548, 0.0912], ["Si", 0.5047, 0.4986, 0.0921], ["Si", 0.7454, 0.7542, 0.087], ["Si", 0.1323, 0.3815, 0.0393], ["Si", 0.3665, 0.1223, 0.0452], ["Si", 0.1188, 0.8768, 0.0415], ["Si", 0.3794, 0.6187, 0.0472], ["Si", 0.6391, 0.3898, 0.0481], ["Si", 0.8711, 0.1343, 0.0453], ["Si", 0.6308, 0.901, 0.0404], ["Si", 0.8624, 0.6217, 0.0432], ["Si", 0.014, 0.2357, 0.0002], ["Si", 0.2193, 0.0256, 0.9961], ["Si", 0.9906, 0.7444, 0.9994], ["Si", 0.3069, 0.4623, 0.9984], ["Si", 0.5054, 0.2574, 0.0131], ["Si", 0.7163, 0.068, 0.9947], ["Si", 0.5405, 0.7255, 0.0167], ["Si", 0.7287, 0.531, 0.9824], ["Zr", 0.3219, 0.3687, 0.5506], ["O", 0.7913, 0.4432, 0.5492], ["Zr", 0.8327, 0.8914, 0.9074], ["N", 0.2814, 0.2769, 0.6958], ["O", 0.0338, 0.4105, 0.7738], ["O", 0.8172, 0.9768, 0.5602], ["Zr", 0.4359, 0.0812, 0.6019], ["Zr", 0.6245, 0.2406, 0.815], ["O", 0.2716, 0.1007, 0.6293], ["O", 0.3511, 0.7631, 0.7316], ["O", 0.6008, 0.1631, 0.9853], ["O", 0.1028, 0.7717, 0.5789], ["O", 0.2596, 0.0489, 0.5447], ["O", 0.7227, 0.5995, 0.7498], ["O", 0.959, 0.6, 0.6896], ["Zr", 0.3693, 0.8139, 0.6652], ["O", 0.8881, 0.7541, 0.8672], ["O", 0.515, 0.1828, 0.655], ["Zr", 0.1503, 0.2406, 0.6365], ["O", 0.2813, 0.0848, 0.75], ["O", 0.1097, 0.489, 0.9027], ["Zr", 0.4227, 0.1598, 0.7162], ["O", 0.832, 0.5585, 0.9446], ["O", 0.612, 0.0726, 0.7337], ["O", 0.6936, 0.0726, 0.8287], ["O", 0.6923, 0.5747, 0.8607], ["O", 0.0526, 0.0697, 0.5966], ["Zr", 0.6544, 0.9756, 0.6795], ["Zr", 0.9757, 0.9811, 0.7112], ["Zr", 0.6574, 0.9078, 0.5514], ["O", 0.5331, 0.4643, 0.5005], ["Zr", 0.1915, 0.9389, 0.5919], ["O", 0.6297, 0.6496, 0.9842], ["O", 0.2789, 0.3854, 0.6209], ["O", 0.0171, 0.9726, 0.5001], ["Zr", 0.1435, 0.6352, 0.5335], ["O", 0.5604, 0.9772, 0.5004], ["O", 0.4964, 0.3448, 0.8485], ["Zr", 0.066, 0.7015, 0.6417], ["O", 0.2891, 0.5467, 0.551], ["O", 0.9329, 0.0313, 0.876], ["O", 0.0068, 0.2526, 0.8666], ["Zr", 0.8102, 0.7246, 0.7071], ["Zr", 0.1308, 0.2555, 0.739], ["O", 0.1128, 0.8909, 0.7412], ["N", 0.6553, 0.7687, 0.8083], ["O", 0.9568, 0.6698, 0.7682], ["O", 0.0569, 0.39, 0.6913], ["O", 0.735, 0.3555, 0.7867], ["O", 0.9457, 0.8238, 0.6685], ["O", 0.6458, 0.4275, 0.9556], ["Zr", 0.6691, 0.951, 0.7825], ["O", 0.4958, 0.5445, 0.7726], ["O", 0.6365, 0.7394, 0.5742], ["O", 0.8198, 0.0542, 0.6586], ["O", 0.8812, 0.3664, 0.4597], ["Zr", 0.374, 0.4158, 0.7958], ["O", 0.5143, 0.4412, 0.6838], ["Zr", 0.8653, 0.1188, 0.5972], ["O", 0.919, 0.8186, 0.9581], ["Zr", 0.0719, 0.1056, 0.8286], ["Zr", 0.0837, 0.553, 0.7375], ["O", 0.2604, 0.9727, 0.9481], ["O", 0.7608, 0.5926, 0.6523], ["O", 0.1146, 0.1303, 0.9849], ["N", 0.5021, 0.2857, 0.7619], ["O", 0.1381, 0.1703, 0.4623], ["Zr", 0.8627, 0.1963, 0.904], ["O", 0.749, 0.3617, 0.6846], ["O", 0.2048, 0.7341, 0.4867], ["O", 0.4219, 0.6437, 0.6453], ["O", 0.1459, 0.7339, 0.8946], ["N", 0.6161, 0.7797, 0.6915], ["N", 0.2029, 0.9698, 0.8341], ["O", 0.3102, 0.3234, 0.4875], ["O", 0.9587, 0.2991, 0.6179], ["O", 0.1872, 0.2562, 0.808], ["O", 0.3757, 0.8956, 0.5997], ["N", 0.2524, 0.5059, 0.8343], ["O", 0.9321, 0.2125, 0.5372], ["Zr", 0.9625, 0.3921, 0.5509], ["O", 0.474, 0.5702, 0.8911], ["Zr", 0.0982, 0.1264, 0.5227], ["O", 0.6582, 0.8386, 0.9062], ["O", 0.5764, 0.4633, 0.5963], ["Zr", 0.2751, 0.9166, 0.7712], ["Zr", 0.6348, 0.4299, 0.7391], ["O", 0.2607, 0.4715, 0.7437], ["Zr", 0.2804, 0.5919, 0.8924], ["N", 0.0349, 0.5102, 0.5018], ["Zr", 0.0859, 0.4115, 0.8409], ["Zr", 0.5707, 0.7262, 0.8676], ["Zr", 0.64, 0.3488, 0.5375], ["Zr", 0.9055, 0.4474, 0.6545], ["O", 0.7794, 0.0533, 0.9453], ["O", 0.4768, 0.9007, 0.7795], ["O", 0.3847, 0.7783, 0.8741], ["O", 0.1905, 0.8488, 0.6534], ["Zr", 0.3244, 0.467, 0.6771], ["O", 0.0648, 0.1414, 0.6881], ["O", 0.2995, 0.5344, 0.9533], ["O", 0.6543, 0.649, 0.4636], ["O", 0.4709, 0.2491, 0.5669], ["O", 0.4491, 0.9775, 0.6799], ["O", 0.6933, 0.2392, 0.4894], ["O", 0.7221, 0.287, 0.8775], ["Zr", 0.5999, 0.6332, 0.624], ["Zr", 0.9814, 0.6184, 0.9119], ["O", 0.8426, 0.8405, 0.465], ["O", 0.4044, 0.3482, 0.9878], ["Zr", 0.5304, 0.7248, 0.7531], ["O", 0.9353, 0.5256, 0.8486], ["N", 0.8052, 0.9071, 0.7351], ["Zr", 0.6083, 0.4401, 0.8925], ["O", 0.0065, 0.1114, 0.7692], ["O", 0.9334, 0.2729, 0.9569], ["O", 0.376, 0.8779, 0.459], ["O", 0.1901, 0.609, 0.679], ["O", 0.0659, 0.6417, 0.9727], ["Zr", 0.6146, 0.3272, 0.6392], ["O", 0.7151, 0.2411, 0.593], ["Zr", 0.826, 0.6434, 0.8146], ["O", 0.1531, 0.2907, 0.561], ["O", 0.6037, 0.99, 0.6075], ["O", 0.0063, 0.541, 0.6034], ["Zr", 0.2458, 0.884, 0.8905]]}, "structure_after_r2scan": {"lattice_angstrom": [[10.88, 0.0, 0.0], [0.0, 10.88, 0.0], [0.0, 0.0, 30.493]], "sites_fractional": [["Si", 0.9569, 0.9408, 0.4519], ["Si", 0.2482, 0.2551, 0.4455], ["Si", 0.9835, 0.4709, 0.4484], ["Si", 0.272, 0.776, 0.44], ["Si", 0.4883, 0.9694, 0.4494], ["Si", 0.7677, 0.2696, 0.4437], ["Si", 0.5535, 0.5366, 0.4503], ["Si", 0.7505, 0.7438, 0.4349], ["Si", 0.1287, 0.379, 0.4006], ["Si", 0.3852, 0.1272, 0.4069], ["Si", 0.1173, 0.8758, 0.4014], ["Si", 0.3867, 0.6223, 0.4056], ["Si", 0.6335, 0.3852, 0.4005], ["Si", 0.8742, 0.111, 0.4077], ["Si", 0.6221, 0.8762, 0.3978], ["Si", 0.8858, 0.6154, 0.4001], ["Si", 0.9989, 0.2443, 0.3594], ["Si", 0.2512, 0.0059, 0.3591], ["Si", 0.0025, 0.748, 0.3558], ["Si", 0.2551, 0.5046, 0.3578], ["Si", 0.5026, 0.2531, 0.3587], ["Si", 0.7508, 0.0032, 0.3567], ["Si", 0.4978, 0.7472, 0.3559], ["Si", 0.7548, 0.5024, 0.3546], ["Si", 0.125, 0.125, 0.3122], ["Si", 0.375, 0.375, 0.3122], ["Si", 0.125, 0.625, 0.3122], ["Si", 0.375, 0.875, 0.3122], ["Si", 0.625, 0.125, 0.3122], ["Si", 0.875, 0.375, 0.3122], ["Si", 0.625, 0.625, 0.3122], ["Si", 0.875, 0.875, 0.3122], ["Si", 0.0, 0.0, 0.2676], ["Si", 0.25, 0.25, 0.2676], ["Si", 0.0, 0.5, 0.2676], ["Si", 0.25, 0.75, 0.2676], ["Si", 0.5, 0.0, 0.2676], ["Si", 0.75, 0.25, 0.2676], ["Si", 0.5, 0.5, 0.2676], ["Si", 0.75, 0.75, 0.2676], ["Si", 0.125, 0.375, 0.223], ["Si", 0.375, 0.125, 0.223], ["Si", 0.125, 0.875, 0.223], ["Si", 0.375, 0.625, 0.223], ["Si", 0.625, 0.375, 0.223], ["Si", 0.875, 0.125, 0.223], ["Si", 0.625, 0.875, 0.223], ["Si", 0.875, 0.625, 0.223], ["Si", 0.0, 0.25, 0.1784], ["Si", 0.25, 0.0, 0.1784], ["Si", 0.0, 0.75, 0.1784], ["Si", 0.25, 0.5, 0.1784], ["Si", 0.5, 0.25, 0.1784], ["Si", 0.75, 0.0, 0.1784], ["Si", 0.5, 0.75, 0.1784], ["Si", 0.75, 0.5, 0.1784], ["Si", 0.125, 0.125, 0.1338], ["Si", 0.375, 0.375, 0.1338], ["Si", 0.125, 0.625, 0.1338], ["Si", 0.375, 0.875, 0.1338], ["Si", 0.625, 0.125, 0.1338], ["Si", 0.875, 0.375, 0.1338], ["Si", 0.625, 0.625, 0.1338], ["Si", 0.875, 0.875, 0.1338], ["Si", 0.9965, 0.9976, 0.088], ["Si", 0.245, 0.2511, 0.0885], ["Si", 0.9988, 0.5025, 0.086], ["Si", 0.2467, 0.7514, 0.0874], ["Si", 0.4956, 0.9998, 0.089], ["Si", 0.7493, 0.2548, 0.0909], ["Si", 0.5062, 0.4975, 0.0917], ["Si", 0.7487, 0.7519, 0.0875], ["Si", 0.1294, 0.3778, 0.0393], ["Si", 0.3638, 0.1177, 0.045], ["Si", 0.1177, 0.8737, 0.0404], ["Si", 0.3744, 0.6141, 0.0468], ["Si", 0.6365, 0.3859, 0.0463], ["Si", 0.8695, 0.131, 0.0456], ["Si", 0.6285, 0.8931, 0.0409], ["Si", 0.8603, 0.6196, 0.0418], ["Si", 0.0121, 0.2303, 0.0002], ["Si", 0.2173, 0.0218, 0.9961], ["Si", 0.989, 0.7403, 0.999], ["Si", 0.3038, 0.4553, 0.9986], ["Si", 0.5017, 0.2521, 0.0134], ["Si", 0.7132, 0.0626, 0.9963], ["Si", 0.5355, 0.7179, 0.0153], ["Si", 0.7252, 0.5192, 0.9847], ["Zr", 0.3076, 0.3668, 0.5524], ["O", 0.7778, 0.4396, 0.5476], ["Zr", 0.8213, 0.8859, 0.9077], ["N", 0.2566, 0.2718, 0.6985], ["O", 0.0171, 0.4027, 0.7742], ["O", 0.8017, 0.9754, 0.5583], ["Zr", 0.4095, 0.0722, 0.5988], ["Zr", 0.6103, 0.2344, 0.8139], ["O", 0.2508, 0.0915, 0.6315], ["O", 0.3332, 0.7496, 0.7295], ["O", 0.5981, 0.1568, 0.9859], ["O", 0.0842, 0.7638, 0.577], ["O", 0.2526, 0.0509, 0.5483], ["O", 0.6963, 0.5911, 0.7465], ["O", 0.9358, 0.5894, 0.6868], ["Zr", 0.3471, 0.8056, 0.6641], ["O", 0.8733, 0.7496, 0.866], ["O", 0.4864, 0.177, 0.6529], ["Zr", 0.131, 0.2313, 0.637], ["O", 0.2664, 0.0654, 0.748], ["O", 0.0979, 0.483, 0.9026], ["Zr", 0.4003, 0.1489, 0.7141], ["O", 0.826, 0.5515, 0.9447], ["O", 0.5894, 0.0594, 0.7306], ["O", 0.6672, 0.0624, 0.8261], ["O", 0.6803, 0.5653, 0.8597], ["O", 0.0355, 0.0658, 0.5954], ["Zr", 0.6334, 0.9655, 0.6763], ["Zr", 0.9565, 0.9687, 0.7109], ["Zr", 0.6433, 0.9042, 0.5494], ["O", 0.5297, 0.4678, 0.4973], ["Zr", 0.1696, 0.9314, 0.5919], ["O", 0.6238, 0.6388, 0.9842], ["O", 0.2643, 0.3737, 0.6227], ["O", 0.0169, 0.9677, 0.4999], ["Zr", 0.1365, 0.6344, 0.5309], ["O", 0.5519, 0.9784, 0.4985], ["O", 0.4833, 0.3383, 0.8465], ["Zr", 0.0421, 0.6915, 0.6391], ["O", 0.2768, 0.5444, 0.5527], ["O", 0.9153, 0.0275, 0.8749], ["O", 0.9978, 0.2446, 0.8671], ["Zr", 0.7906, 0.7135, 0.7052], ["Zr", 0.1029, 0.2462, 0.7389], ["O", 0.0929, 0.8775, 0.7403], ["N", 0.6371, 0.7586, 0.8071], ["O", 0.9292, 0.6597, 0.7643], ["O", 0.0281, 0.3802, 0.6918], ["O", 0.72, 0.3459, 0.7831], ["O", 0.9246, 0.8142, 0.667], ["O", 0.6451, 0.4177, 0.9536], ["Zr", 0.6459, 0.9407, 0.7803], ["O", 0.4751, 0.5309, 0.7705], ["O", 0.6208, 0.7386, 0.5748], ["O", 0.7981, 0.0436, 0.6556], ["O", 0.8784, 0.3648, 0.4599], ["Zr", 0.3537, 0.3999, 0.7934], ["O", 0.494, 0.4377, 0.6814], ["Zr", 0.8472, 0.1167, 0.5961], ["O", 0.9168, 0.8096, 0.9557], ["Zr", 0.0565, 0.0958, 0.8286], ["Zr", 0.06, 0.5418, 0.7351], ["O", 0.2592, 0.9662, 0.9482], ["O", 0.7413, 0.5853, 0.6493], ["O", 0.1127, 0.1264, 0.9833], ["N", 0.486, 0.2746, 0.7597], ["O", 0.1353, 0.1692, 0.4634], ["Zr", 0.8525, 0.1929, 0.9052], ["O", 0.7222, 0.3524, 0.6808], ["O", 0.2035, 0.7293, 0.4844], ["O", 0.3987, 0.6365, 0.6439], ["O", 0.1371, 0.7277, 0.8934], ["N", 0.5949, 0.7698, 0.6881], ["N", 0.1882, 0.9603, 0.8337], ["O", 0.3054, 0.3225, 0.489], ["O", 0.9428, 0.2913, 0.6166], ["O", 0.1724, 0.2468, 0.8055], ["O", 0.3518, 0.8843, 0.5986], ["N", 0.2441, 0.4899, 0.8356], ["O", 0.9213, 0.2091, 0.5354], ["Zr", 0.9495, 0.3905, 0.5487], ["O", 0.4644, 0.5632, 0.892], ["Zr", 0.0878, 0.1252, 0.5229], ["O", 0.6478, 0.8312, 0.9063], ["O", 0.5548, 0.4618, 0.5932], ["Zr", 0.2563, 0.9008, 0.7709], ["Zr", 0.6161, 0.418, 0.7362], ["O", 0.2408, 0.4754, 0.7429], ["Zr", 0.2696, 0.5835, 0.8928], ["N", 0.029, 0.5072, 0.5009], ["Zr", 0.0726, 0.4044, 0.8417], ["Zr", 0.5591, 0.7182, 0.8682], ["Zr", 0.6262, 0.3481, 0.5348], ["Zr", 0.8797, 0.4371, 0.6524], ["O", 0.7748, 0.0468, 0.9463], ["O", 0.4576, 0.8851, 0.7771], ["O", 0.3743, 0.7711, 0.873], ["O", 0.1673, 0.8405, 0.6519], ["Zr", 0.3053, 0.4654, 0.6773], ["O", 0.0409, 0.1312, 0.6874], ["O", 0.2912, 0.5268, 0.9533], ["O", 0.6524, 0.6515, 0.4618], ["O", 0.4581, 0.2487, 0.5681], ["O", 0.4305, 0.9681, 0.6766], ["O", 0.6849, 0.2397, 0.4873], ["O", 0.7128, 0.2788, 0.8755], ["Zr", 0.5793, 0.6295, 0.6228], ["Zr", 0.9711, 0.615, 0.9128], ["O", 0.8433, 0.8393, 0.4631], ["O", 0.4018, 0.3427, 0.9869], ["Zr", 0.513, 0.709, 0.7513], ["O", 0.9269, 0.5237, 0.8474], ["N", 0.784, 0.8973, 0.7329], ["Zr", 0.597, 0.4313, 0.8926], ["O", 0.9876, 0.0992, 0.7694], ["O", 0.9289, 0.2681, 0.9571], ["O", 0.3723, 0.8765, 0.4572], ["O", 0.1654, 0.5988, 0.6757], ["O", 0.0618, 0.6355, 0.9719], ["Zr", 0.5835, 0.3202, 0.6348], ["O", 0.7002, 0.2403, 0.592], ["Zr", 0.811, 0.6384, 0.8151], ["O", 0.1389, 0.2884, 0.5612], ["O", 0.5804, 0.9888, 0.6035], ["O", 0.9843, 0.5312, 0.6019], ["Zr", 0.2372, 0.8775, 0.8907]]}, "definitions": "The barrier for holes is the channel's valence edge less the insulator's, and that for electrons is the insulator's conduction edge less the channel's. By our own rule, the glass's valence edge passes over one filled level for every 20 anions, which in oxides usually puts it 0.2 to 0.7 eV under the highest, and with nitrogen can put it further. Its conduction edge passes over up to as many empty levels that are spread over fewer than ten atoms.", "run_times": ["r²SCAN and HSE06 on the channel's crystal in our DFT code (8 atoms): 26 s on 16 vCPUs (Intel Xeon).", "melt, quench and vibrations of the glass with PET-MAD, 6 runs (99 atoms): 1,173 to 2,043 s each on 4 vCPUs (AMD EPYC, Intel Xeon).", "r²SCAN relaxation of the glass in our DFT code, 6 runs (99 atoms): 108 to 392 s each on 16 vCPUs (AMD EPYC).", "levels of the glass in our DFT code, once with HSE06 and twice with dielectric-dependent PBE0, 6 runs (99 atoms): 217 to 528 s each on 16 vCPUs (AMD EPYC, Intel Xeon).", "melt and quench of the insulator on the channel with PET-MAD, 10 runs (214 atoms): 862 to 1,355 s each on 16 vCPUs (AMD EPYC, Intel Xeon).", "r²SCAN relaxation of the stack in our DFT code, 10 runs (214 atoms): 119 to 352 s each on 16 vCPUs (AMD EPYC, Intel Xeon)."]}